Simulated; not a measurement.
{"formula": "Rb4Mn3SnCl12", "space_group": "Im-3m", "property": "band gap", "method": {"name": "HSE06, without phonons or spin–orbit coupling, but for the values that name the coupling", "program": "dft", "known_error": "We have no test on such magnets, and in our tests on 44 magnetic insulators of 3d metals HSE06 missed the measured gap by 0.7 eV on average."}, "notes": ["Excitations within a partly filled d shell can absorb light far below this gap.", "That is with the moments along c, and is only an estimate, since a magnet's band edges may be other states in the two methods.", "The remaining notes are on the crystal's structure and ground state.", "r²SCAN+U+rVV10 can choose the wrong magnetic order, or give one to a crystal that really has none."], "caution": "The crystal's structure or ground state is in some doubt; see the notes after the results.", "structure": {"cell": {"a": 10.307}, "sites": [["Rb", "8c", 0.25, 0.25, 0.25], ["Mn", "6b", 0, 0.5, 0.5], ["Sn", "2a", 0, 0, 0], ["Cl", "12d", 0.25, 0, 0.5], ["Cl", "12e", 0.2634, 0, 0]], "relaxed_in": "r²SCAN+U+rVV10 (U = 1.7 eV on Mn)", "starting_structure": "a calculated one from the Alexandria database"}, "values": {"band_gap_eV": 3.7, "gap_type": null, "least_direct_gap_eV": null, "band_gap_with_spin_orbit_eV": 3.56, "sizes_of_the_largest_moments_within_atomic_spheres_μB": {"Mn": 4.42}}, "ground_state": {"method": "r²SCAN+U+rVV10", "program": "dft", "energy_above_hull_meV_per_atom": 28, "band_gap_eV": 3.12, "band_gap_with_spin_orbit_eV": 2.98, "magnetic_order": "antiferromagnetic"}, "notes_on_the_results": {"notes": ["Whether the gap is direct is left open, since the calculated cell, of 40 atoms, is nearly 8 copies of a smaller one, whose bands it folds together.", "The gap with spin–orbit coupling is HSE06's, less the 0.14 eV that the coupling takes from the gap in r²SCAN+U+rVV10 on this structure.", "The remaining notes are on the crystal's structure and ground state.", "The ground state's band edges weren't searched for again with spin–orbit coupling, so its gap with that may be too wide."]}, "run_times": {"this_property": ["HSE06 single point (40 atoms, 2×2×2 k-mesh, spin-polarised): 28 s on 32 vCPUs (Intel Xeon)."]}}